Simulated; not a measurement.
{"formula": "C6H6AgBF4N4", "space_group": "Pc", "property": "effective masses", "method": {"name": "r²SCAN+rVV10 without spin–orbit coupling or phonons, as the bare bands' conductivity masses, averaged over each edge's carriers at 300 K", "program": "The DFT code and BoltzTraP2 26.3.1", "known_error": "In our tests against HSE06 with spin–orbit coupling, r²SCAN's mean masses were 8% off for the electrons of 12 semiconductors and 13% off for the holes of nine, which were mostly too light."}, "notes": ["A carrier's mass is the harmonic mean over directions.", "The distance to the next band is the least at one k-point, among the states within 0.1 eV of the edge.", "Values are capped at 50 mₑ. A heavier mass is only rough, and the interpolation's noise can make it far too light.", "Coordinates of k are in the reciprocal axes of the conventional cell.", "The remaining notes are on the crystal's structure and ground state.", "r²SCAN+rVV10 puts Cu's and Ag's filled d levels too high, so such a compound's gap is typically 0.6 to 1.1 eV too narrow, and can close."], "caution": "The crystal's structure or ground state is in some doubt; see the notes after the results.", "structure": {"cell": {"a": 5.198, "b": 7.634, "c": 12.745, "beta": 115.1}, "sites": [["Ag", "2a", -0.0011, 0.1255, 0.0008], ["B", "2a", 0.0719, 0.4007, 0.5046], ["C", "2a", 0.3153, 0.0122, 0.3551], ["C", "2a", 0.4019, 0.228, 0.7786], ["C", "2a", 0.4366, 0.0473, 0.7817], ["C", "2a", 0.5592, 0.0549, 0.219], ["C", "2a", 0.5689, 0.2364, 0.2126], ["C", "2a", 0.6958, 0.0055, 0.6515], ["N", "2a", 0.2127, 0.1218, 0.8924], ["N", "2a", 0.2678, 0.2665, 0.8453], ["N", "2a", 0.7051, 0.2746, 0.1467], ["N", "2a", 0.7838, 0.129, 0.1086], ["H", "2a", 0.1964, 0.3832, 0.8606], ["H", "2a", 0.2993, 0.1435, 0.3833], ["H", "2a", 0.4584, 0.3278, 0.7325], ["H", "2a", 0.4936, 0.3379, 0.2511], ["H", "2a", 0.7333, 0.1379, 0.6314], ["H", "2a", 0.7487, 0.3931, 0.1221], ["F", "2a", 0.3646, 0.3943, 0.5348], ["F", "2a", 0.9395, 0.5027, 0.9005], ["F", "2a", 0.9574, 0.2332, 0.489], ["F", "2a", 1.0263, 0.4874, 0.5928]], "relaxed_in": "r²SCAN+rVV10", "starting_structure": "a measured one from the Crystallography Open Database"}, "values": {"electron_mass_mₑ": 2.8, "electron_masses_by_direction_mₑ": {"at 16° from [10−1]": 1.0, "at 31° from the normal to the ab plane": 10, "along b": "over 50"}, "electron_density_of_states_mass_mₑ": 7.0, "effective_density_of_conduction_states_at_300_K_per_cm3": 4.6e+20, "conduction_bottom_at": "zone-boundary point k = (0.5, 0, −1)", "distance_to_the_next_conduction_band_eV": 0.0, "hole_mass_mₑ": 2.3, "hole_masses_by_direction_mₑ": {"at 21° from a": 1.2, "at 21° from the normal to the ab plane": 2.0, "along b": "over 50"}, "hole_density_of_states_mass_mₑ": 3.4, "effective_density_of_valence_states_at_300_K_per_cm3": 1.6e+20, "valence_top_at": "zone-boundary point k = (0.5, 0.5, −1)", "distance_to_the_next_valence_band_eV": 0.13}, "ground_state": {"method": "r²SCAN+rVV10", "program": "dft", "energy_above_hull_meV_per_atom": 223, "magnetic_order": "none"}, "notes_on_the_results": {"notes": ["The conduction band comes within 0.02 eV of its bottom at the zone-boundary point k = (0.5, 0.5, −1) too.", "Electrons, whose edge lies at the zone-boundary point k = (0.5, 0, −1): 1.04 mₑ at 16° from [10−1], 10.1 at 31° from the normal to the ab plane and 830 along b, with a harmonic mean of 2.82. Their band comes within 0.02 eV of that edge at the zone-boundary point k = (0.5, 0.5, −1), where the gap counts as direct. Their density-of-states mass, with all bands and valleys, is 6.97 mₑ. At the edge's own wavevector, the next band lies 0.30 eV higher. Among the states within 0.1 eV of the edge, that vertical distance falls to zero.", "Holes, whose edge lies at the zone-boundary point k = (0.5, 0.5, −1): 1.24 mₑ at 21° from a, 1.99 at 21° from the normal to the ab plane and 120 along b, with a harmonic mean of 2.28. Their density-of-states mass, with all bands and valleys, is 3.44 mₑ. At the edge's own wavevector, the next band lies 0.47 eV lower. Among the states within 0.1 eV of the edge, that vertical distance falls to about 0.13 eV.", "The remaining notes are on the crystal's structure and ground state.", "The crystal's relaxation moved far from the starting structure.", "Its volume ends 8% smaller than in the measured structure from which it began. The calculation leaves out thermal and zero-point expansion."]}, "run_times": {"this_property": ["r²SCAN+rVV10 single point with band energies, 6 runs (44 atoms, 24 k-points): from 24 s (bands at 39 k-points) to 83 s (bands at 320 k-points) on 16 vCPUs (AMD EPYC), summing to 6.0 min.", "BoltzTraP2, band interpolation and Boltzmann transport (44 atoms, 5 bands, 799 irreducible k-points): 23 s on 4 vCPUs (AMD EPYC).", "Together these used 97 vCPU-minutes."]}}